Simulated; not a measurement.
{"formula": "Cu2Sc2Ge4O13", "space_group": "P2_1/m", "property": "altermagnetism and spin splitting", "method": {"name": "r²SCAN+U (U = 3 eV on Cu)", "program": "dft", "known_error": "Its classing of a given order agreed with a second analysis for all 137 antiferromagnets in our tests, so it is as sure as the calculated order and structure."}, "notes": ["The remaining notes are on the crystal's structure and ground state.", "In our tests on ten oxides and oxychlorides of divalent Cu, the gap in r²SCAN with a U missed measured ones by 0.4 eV on average, and was from 1.0 too narrow to 0.4 too wide.", "r²SCAN+U can choose the wrong magnetic order, or give one to a crystal that really has none."], "values": {"is_altermagnet": false, "largest_spin_moment_within_a_sphere_μB": 0.72, "best_other_order_less_best_altermagnet_meV_per_magnetic_atom": -10}, "structure": {"cell": {"a": 4.905, "b": 8.723, "c": 12.352, "beta": 95.82}, "sites": [["Cu", "4f", 0.0474, 0.0031, 0.1229], ["Sc", "4f", 0.0474, 0.5604, 0.3722], ["Ge", "2e", 0.3999, 0.25, 0.4856], ["Ge", "2e", 0.5042, 0.25, 0.7683], ["Ge", "2e", 0.6023, 0.25, 0.007], ["Ge", "2e", 0.6679, 0.25, 0.2472], ["O", "2e", 0.2085, 0.25, 0.6773], ["O", "2e", 0.357, 0.25, 0.8939], ["O", "2e", 0.437, 0.25, 0.1269], ["O", "2e", 0.4493, 0.25, 0.3473], ["O", "2e", 0.7115, 0.25, 0.5669], ["O", "4f", 0.1286, 0.585, 0.7495], ["O", "4f", 0.197, 0.5851, 0.9958], ["O", "4f", 0.2103, 0.0819, 0.4962], ["O", "4f", 0.2899, 0.5871, 0.2403]], "relaxed_in": "r²SCAN+U (U = 3 eV on Cu)", "starting_structure": "a measured one from the Crystallography Open Database"}, "ground_state": {"method": "r²SCAN+U", "program": "dft", "energy_above_hull_meV_per_atom": 8, "magnetic_order": "antiferromagnetic"}, "notes_on_the_results": {"notes": ["In the calculated order, spins are opposed in all of the Cu–Cu pairs at 3.02 Å and in all at 4.31 Å. The real crystal's pattern can be another.", "It isn't an altermagnet, since an inversion takes one spin's atoms to the other's, which makes the two spins' bands the same at every k-point. Of the orders that were searched, the best altermagnet lies 10 meV per Cu higher. That compares the best order of each sort on the structure and k-points of the search's rougher runs, and so leaves out what each gains by relaxing."]}}